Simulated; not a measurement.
{"formula": "AgGaSe2", "space_group": "I-42d", "property": "second-order optical susceptibility", "method": {"name": "r²SCAN perturbation theory to third order, for the electrons at low frequency with the ions held, on the structure from r²SCAN+rVV10", "program": "The DFT code, with our own scripts for the figures over directions", "known_error": "In our tests on CdTe, ZnGeP₂, GaAs and ZnO, whose gaps in r²SCAN are under 1.5 eV, the largest entries were 1.2, 1.2, 1.35 and 3.2 times those measured with infrared light (ZnO's by Zu et al., arXiv:2304.14532), and a smaller entry was far rougher."}, "notes": ["The response has local fields but no excitons, and keeps r²SCAN's own gap, which is about 0.9 eV on its k-mesh, though a mesh can miss the band edges.", "d is half of χ⁽²⁾, in Voigt's notation with x, y and z along a, b and c. Symmetry, and Kleinman's at low frequency, gives the entries that aren't listed, and all change sign in the inverted crystal.", "A powder's d is Kurtz and Perry's root mean square over orientations, which ignores phase matching. The largest d is a size, without its sign.", "The remaining notes are on the crystal's structure and ground state.", "r²SCAN+rVV10 puts Cu's and Ag's filled d levels too high, so such a compound's gap is typically 0.6 to 1.1 eV too narrow, and can close."], "structure": {"cell": {"a": 5.989, "c": 10.916}, "sites": [["Ag", "4a", 0, 0, 0], ["Ga", "4b", 0, 0, 0.5], ["Se", "8d", 0.2813, 0.25, 0.125]], "relaxed_in": "r²SCAN+rVV10", "starting_structure": "a calculated one from the Open Quantum Materials Database"}, "values": {"powder_d_pm_per_V": 37.0, "largest_d_with_pump_and_harmonic_polarised_alike_pm_per_V": 50.5, "light_polarised_for_that_d": "at θ = 55° from z and φ = 45° from x", "d_pm_per_V": {"d14": 43.8}, "refractive_indices_for_light_polarised": {"across c": 2.793, "along c": 2.763}, "miller_ratio_pm_per_V": 0.12}, "measured": ["Measured: refractive index 2.5939 (single crystal, at 10000 nm, in the basal plane).", "Measured: refractive index 2.58 (single crystal, at 5300 nm, along c, 293 K).", "Measured: refractive index 2.701 (at 1064 nm, in the basal plane, 298 K).", "Measured: refractive index 2.581 (chalcopyrite, single crystal, at 5300 nm, along c).", "Measured: refractive index 2.7044 (at 1045 nm, in the basal plane).", "Measured: refractive index 2.6071 (at 2000 nm, along c)."], "ground_state": {"method": "r²SCAN+rVV10", "program": "dft", "energy_above_hull_meV_per_atom": 0, "magnetic_order": "none"}, "notes_on_the_results": {"notes": ["Miller's ratio is the powder's d over the cube of the mean linear susceptibility. The run bounds its own numerical error at 0.12 pm/V in an entry of d.", "The remaining notes are on the crystal's structure and ground state.", "The crystal's relaxation began in space group Cc with 8 atoms in the primitive cell, and ended within 0.03 Å of the higher symmetry of space group I-42d.", "An estimate puts this formula's other structure higher. It rests on a stored DFT result in the DFT code's r²SCAN+rVV10."]}, "run_times": {"this_property": ["r²SCAN DFPT Raman tensors and χ⁽²⁾ with their ground state (8 atoms, 4×4×4 k-mesh, 7×7×7 k-mesh for the density and further k-points of its own for the field's response): 7.5 min on 16 vCPUs (AMD EPYC)."]}}